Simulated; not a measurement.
{"material": "amorphous SiO₂/largely crystalline HfO₂ with an oxide layer of 75% Mg and 25% Ge", "family": "dipole layers between amorphous silica and largely crystalline hafnia", "design": {"dopant": "Ge", "codopant": "Mg", "share": 75}, "added_cations_1e14_per_cm2": {"Ge": 1.81, "Mg": 5.44}, "method": "Learned potentials made this structure. NEP89 quenched the two films, and PET-MAD relaxed them, and then, with every mass set to 25 u, melted the middle of the stack at 5000 K, held it at 3200 K for 4.5 ps, cooled it to 1400 K in 9 ps and then to 100 K, and relaxed it. r²SCAN at 500 eV (PAW, Γ point, dipole correction) then relaxed it for up to 12 steps, towards 0.12 eV/Å. Atoms tagged 0 stayed where the potentials put them, and those tagged 2 moved as one body. The undoped stacks' and crystalline oxides' values were calculated beforehand in the DFT code, with the same PAW files. A threshold shift is the vacuum step of a blank, which is the same stack with a layer of HfO₂, less this stack's.", "check_against_measurements": "This method missed its check: for six elements, differences between mean shifts were 0.32 V off, where 0.25 was allowed and predicting no change gives 0.44. That supports a large change's direction, and not its size. The other quantities are unchecked. No measured shift was compared for Ge.", "limits": "There is no silicon channel, gate metal or fixed charge, and the layer was put at the interface by hand. The potentials have no explicit long-range electrostatics. PET-MAD's energies favour large dipoles more than r²SCAN's do, so it probably exaggerates differences between layers. The slab's free faces can set its gap. The melt's height is fixed by an assumed volume for each oxide, which the added thickness mostly repeats.", "note": "This is one small glass. Its step scatters from glass to glass by 0.6 to 1.2 V, depending on the layer, so only the mean of many is a prediction. A state's shares are as the DFT code divides it among the atoms, and another division would give other shares.", "zero_of_the_shifts": "The blank only adds HfO₂ to HfO₂, which should shift nothing, yet its vacuum step lies 0.26 ± 0.05 V from that of the stack with no layer, for an unknown cause. So the zero of these shifts is unsure by about that much, and those from the blank were mostly more negative than the measured ones.", "threshold_shift_of_all_cells_V": {"mean": -0.305, "standard_error": 0.086, "cells": 127, "mean_from_the_stack_with_no_layer": -0.042}, "r2SCAN": {"vacuum_step_hafnia_less_silica_eV": -2.696, "slab_gap_eV": 3.215, "highest_filled_state_shares": {"Si": 0.04, "O": 0.95, "Hf": 0.0, "Mg": 0.01, "Ge": 0.0}, "lowest_empty_state_shares": {"Si": 0.0, "O": 0.4, "Hf": 0.6, "Mg": 0.0, "Ge": 0.0}, "threshold_shift_V": 0.764, "largest_force_left_eV_per_angstrom": 0.034, "dopants": {"Ge": {"effective_coordination_number": 3.95, "oxygen_bond_angstrom": 1.745, "share_of_its_oxygens_on_Si": 0.62, "share_of_its_oxygens_on_Hf": 0.25}, "Mg": {"effective_coordination_number": 4.42, "oxygen_bond_angstrom": 2.033, "share_of_its_oxygens_on_Si": 0.38, "share_of_its_oxygens_on_Hf": 0.62}}, "Si_O_Si_bridges": 41, "oxygens_on_one_Si": 14, "O_O_bonds": 0}, "structure_from_the_learned_potentials": {"cell_angstrom": [10.5, 10.5, 28.0], "elements": "Si O O O O Si Si O O O Si O Si O O Si Si O Si Si O O O O O O O Si O O Si O O O O O O O Si O Si Si O O Si O Si O O O O Si O O O O Si O O O Si O O Si O O Si O O Si Si Si O Hf Hf O O O O O O O O Hf O Hf O O O O O Hf O Hf O Hf O O O O O Hf Hf O O Hf Hf O O O O O Hf Hf O O O O Hf Hf O O O O Hf Hf O O O O Hf Hf O O Hf Hf O Hf Hf O O O Hf O O O O O O Mg Mg O Mg O Mg Mg Ge O Ge Mg O O", "tags": "000001011011011100101010101100101100001101100101011011011110000110100100221222121111112221212121122121112212111222111122122112111222222112212211111111111111111111", "positions_angstrom": [[2.89, 8.423, 5.718], [7.888, 6.806, 6.067], [8.286, 2.009, 7.045], [9.665, 8.575, 5.57], [4.387, 8.602, 5.143], [9.877, 3.642, 11.715], [6.776, 9.222, 8.6], [4.336, 3.833, 9.408], [8.184, 2.056, 15.247], [8.072, 8.752, 7.736], [0.543, 10.091, 12.307], [7.306, 6.1, 10.475], [1.938, 3.24, 6.785], [7.227, 0.023, 9.406], [9.864, 6.745, 10.526], [8.833, 5.748, 9.882], [1.843, 8.073, 8.26], [3.144, 2.26, 6.306], [8.089, 9.662, 13.008], [1.388, 6.0, 6.26], [6.015, 2.035, 10.506], [4.971, 0.527, 5.553], [0.848, 8.471, 12.173], [1.742, 9.541, 5.361], [3.335, 0.129, 16.628], [8.966, 5.626, 8.255], [2.601, 3.938, 13.165], [9.429, 2.809, 14.569], [0.643, 9.047, 7.718], [0.4, 2.81, 6.481], [10.165, 1.392, 10.136], [2.182, 4.626, 6.022], [7.235, 0.235, 12.133], [8.947, 4.271, 10.583], [7.006, 9.18, 5.308], [5.868, 2.868, 5.997], [1.496, 6.551, 7.792], [10.315, 5.756, 5.963], [2.241, 7.913, 11.477], [6.113, 8.315, 9.76], [8.16, 8.385, 6.142], [7.233, 0.995, 10.677], [4.818, 9.847, 14.052], [10.125, 0.452, 6.09], [8.85, 5.644, 6.631], [2.928, 2.057, 10.623], [0.329, 9.528, 6.18], [2.176, 8.088, 9.864], [4.987, 1.571, 8.057], [0.389, 2.603, 10.958], [2.308, 6.49, 12.24], [9.874, 1.693, 7.062], [0.084, 10.492, 10.807], [3.471, 8.717, 12.135], [2.157, 7.042, 5.283], [5.791, 7.722, 12.543], [4.53, 8.394, 13.338], [2.183, 4.636, 10.589], [9.714, 9.98, 13.306], [5.635, 9.435, 7.473], [4.702, 1.822, 6.464], [6.578, 3.609, 8.359], [3.113, 8.473, 7.335], [1.911, 4.94, 12.122], [8.635, 1.726, 10.518], [1.97, 3.516, 8.37], [2.807, 3.388, 9.769], [10.328, 1.296, 8.547], [8.047, 4.34, 6.167], [5.457, 2.735, 9.131], [7.188, 3.207, 6.889], [5.518, 9.542, 5.86], [3.41, 2.165, 21.029], [10.409, 0.694, 22.422], [9.865, 8.64, 15.277], [6.905, 2.164, 21.034], [5.154, 4.652, 22.799], [5.16, 7.093, 22.85], [5.247, 8.403, 19.242], [5.161, 9.901, 22.796], [3.38, 1.805, 14.588], [2.776, 5.734, 16.39], [8.117, 6.246, 18.618], [1.808, 7.453, 17.013], [4.217, 7.339, 14.498], [10.246, 2.855, 18.579], [10.406, 4.692, 20.842], [10.404, 7.416, 21.037], [10.414, 9.944, 20.838], [8.788, 8.675, 19.242], [1.662, 9.899, 22.793], [4.854, 6.382, 16.123], [3.407, 4.693, 20.844], [2.881, 4.711, 18.285], [10.407, 2.167, 21.036], [6.781, 4.644, 18.651], [1.296, 8.664, 15.477], [3.408, 7.414, 21.04], [8.655, 4.652, 22.798], [8.492, 3.52, 19.308], [6.912, 7.412, 21.031], [1.84, 1.568, 16.14], [3.672, 9.574, 18.517], [8.896, 1.103, 18.921], [1.662, 1.84, 22.846], [3.41, 0.694, 22.421], [6.657, 1.036, 19.102], [8.653, 7.096, 22.857], [2.614, 3.223, 16.79], [8.235, 8.331, 12.029], [5.843, 1.316, 15.872], [3.414, 9.938, 20.839], [6.908, 5.946, 22.426], [8.656, 3.282, 21.324], [5.78, 2.928, 19.054], [9.298, 6.931, 14.471], [7.38, 4.378, 16.799], [5.114, 4.584, 15.282], [6.906, 0.696, 22.425], [8.657, 8.532, 21.322], [9.42, 4.362, 14.969], [1.655, 4.648, 22.798], [8.661, 9.905, 22.79], [6.922, 10.029, 17.726], [8.909, 5.669, 16.292], [1.657, 8.53, 21.322], [7.727, 9.442, 14.543], [1.617, 9.042, 18.705], [9.209, 2.831, 12.941], [5.155, 1.845, 22.852], [5.156, 3.284, 21.324], [5.16, 8.53, 21.323], [1.651, 7.091, 22.852], [6.908, 9.942, 20.841], [10.403, 5.944, 22.428], [7.028, 8.099, 18.328], [9.39, 9.943, 16.704], [1.658, 3.282, 21.322], [3.404, 5.944, 22.429], [4.855, 5.374, 18.158], [8.655, 1.845, 22.851], [6.909, 4.69, 20.843], [10.116, 10.062, 18.552], [4.8, 0.582, 18.997], [0.341, 2.142, 15.029], [10.154, 7.255, 16.965], [0.264, 4.88, 12.387], [10.153, 4.544, 17.552], [3.745, 8.022, 17.204], [2.691, 1.964, 12.528], [10.15, 6.032, 19.078], [6.699, 7.166, 16.585], [9.876, 6.926, 12.444], [1.653, 6.208, 18.714], [3.301, 3.98, 14.998], [7.605, 0.292, 15.973], [6.827, 7.595, 11.169], [1.644, 0.448, 12.982], [4.444, 0.545, 15.257], [6.497, 3.161, 15.558], [0.765, 1.2, 17.808], [1.588, 3.387, 19.256]]}, "structure_after_r2SCAN": {"cell_angstrom": [10.5, 10.5, 28.0], "elements": "Si O O O O Si Si O O O Si O Si O O Si Si O Si Si O O O O O O O Si O O Si O O O O O O O Si O Si Si O O Si O Si O O O O Si O O O O Si O O O Si O O Si O O Si O O Si Si Si O Hf Hf O O O O O O O O Hf O Hf O O O O O Hf O Hf O Hf O O O O O Hf Hf O O Hf Hf O O O O O Hf Hf O O O O Hf Hf O O O O Hf Hf O O O O Hf Hf O O Hf Hf O Hf Hf O O O Hf O O O O O O Mg Mg O Mg O Mg Mg Ge O Ge Mg O O", "tags": "000001011011011100101010101100101100001101100101011011011110000110100100221222121111112221212121122121112212111222111122122112111222222112212211111111111111111111", "positions_angstrom": [[2.89, 8.423, 5.718], [7.888, 6.806, 6.067], [8.286, 2.009, 7.045], [9.665, 8.575, 5.57], [4.387, 8.602, 5.143], [9.854, 3.71, 11.625], [6.776, 9.222, 8.6], [4.336, 3.89, 9.368], [8.08, 2.262, 15.143], [8.072, 8.752, 7.736], [0.519, 10.186, 12.319], [7.322, 6.104, 10.58], [1.938, 3.24, 6.785], [7.186, 0.031, 9.409], [9.839, 6.826, 10.473], [8.818, 5.8, 9.858], [1.843, 8.073, 8.26], [3.144, 2.26, 6.306], [8.021, 9.763, 12.921], [1.388, 6.0, 6.26], [5.998, 2.1, 10.487], [4.971, 0.527, 5.553], [0.823, 8.568, 12.19], [1.742, 9.541, 5.361], [3.237, 0.312, 16.442], [8.966, 5.626, 8.255], [2.508, 4.04, 13.067], [9.305, 3.01, 14.434], [0.643, 9.047, 7.718], [0.4, 2.81, 6.481], [10.168, 1.432, 10.119], [2.182, 4.626, 6.022], [7.158, 0.345, 12.099], [8.952, 4.296, 10.465], [7.006, 9.18, 5.308], [5.868, 2.868, 5.997], [1.496, 6.551, 7.792], [10.315, 5.756, 5.963], [2.196, 8.01, 11.453], [6.11, 8.271, 9.714], [8.16, 8.385, 6.142], [7.206, 1.057, 10.628], [4.79, 10.053, 13.908], [10.125, 0.452, 6.09], [8.85, 5.644, 6.631], [2.934, 2.135, 10.609], [0.329, 9.528, 6.18], [2.131, 8.129, 9.854], [4.987, 1.571, 8.057], [0.389, 2.657, 10.932], [2.275, 6.588, 12.206], [9.874, 1.693, 7.062], [0.136, 10.556, 10.799], [3.426, 8.875, 12.021], [2.157, 7.042, 5.283], [5.748, 7.858, 12.511], [4.478, 8.59, 13.227], [2.18, 4.738, 10.511], [9.638, 10.104, 13.238], [5.635, 9.435, 7.473], [4.702, 1.822, 6.464], [6.578, 3.609, 8.359], [3.113, 8.473, 7.335], [1.852, 5.051, 12.024], [8.634, 1.739, 10.482], [1.97, 3.516, 8.37], [2.814, 3.457, 9.746], [10.328, 1.296, 8.547], [8.047, 4.34, 6.167], [5.433, 2.763, 9.106], [7.188, 3.207, 6.889], [5.518, 9.542, 5.86], [3.232, 2.425, 20.774], [10.232, 0.955, 22.167], [9.74, 8.818, 15.162], [6.728, 2.425, 20.779], [4.977, 4.912, 22.544], [4.983, 7.354, 22.595], [5.093, 8.652, 19.009], [4.984, 10.162, 22.54], [3.332, 2.005, 14.442], [2.644, 5.923, 16.194], [7.962, 6.473, 18.404], [1.691, 7.64, 16.826], [4.05, 7.577, 14.376], [10.077, 3.062, 18.326], [10.229, 4.953, 20.587], [10.226, 7.676, 20.782], [10.237, 10.204, 20.583], [8.631, 8.92, 19.003], [1.484, 10.159, 22.538], [4.733, 6.59, 15.95], [3.229, 4.954, 20.588], [2.746, 4.911, 18.087], [10.23, 2.428, 20.781], [6.622, 4.895, 18.419], [1.169, 8.901, 15.342], [3.23, 7.674, 20.784], [8.478, 4.912, 22.543], [8.303, 3.729, 19.049], [6.734, 7.672, 20.776], [1.748, 1.756, 15.935], [3.518, 9.808, 18.306], [8.752, 1.332, 18.669], [1.484, 2.101, 22.59], [3.233, 0.955, 22.165], [6.488, 1.32, 18.842], [8.476, 7.357, 22.602], [2.51, 3.403, 16.616], [8.199, 8.446, 11.948], [5.745, 1.543, 15.747], [3.236, 10.199, 20.584], [6.73, 6.206, 22.171], [8.478, 3.542, 21.069], [5.553, 3.212, 18.84], [9.185, 7.11, 14.326], [7.217, 4.607, 16.572], [4.996, 4.814, 15.083], [6.729, 0.957, 22.17], [8.48, 8.792, 21.067], [9.225, 4.58, 14.732], [1.478, 4.909, 22.543], [8.484, 10.165, 22.535], [6.763, 10.259, 17.515], [8.748, 5.882, 16.078], [1.479, 8.79, 21.067], [7.637, 9.56, 14.45], [1.47, 9.244, 18.54], [9.121, 2.916, 12.82], [4.978, 2.106, 22.597], [4.979, 3.544, 21.069], [4.983, 8.79, 21.068], [1.474, 7.351, 22.596], [6.731, 10.202, 20.586], [10.225, 6.205, 22.172], [6.876, 8.346, 18.111], [9.254, 10.161, 16.524], [1.481, 3.543, 21.067], [3.227, 6.204, 22.174], [4.709, 5.642, 17.953], [8.478, 2.105, 22.596], [6.731, 4.95, 20.588], [9.998, 10.294, 18.345], [4.66, 0.818, 18.808], [0.228, 2.41, 14.918], [10.015, 7.45, 16.815], [0.213, 4.968, 12.289], [9.99, 4.755, 17.318], [3.598, 8.225, 17.027], [2.601, 2.073, 12.477], [10.0, 6.281, 18.81], [6.57, 7.391, 16.379], [9.822, 7.028, 12.374], [1.508, 6.398, 18.503], [3.193, 4.192, 14.859], [7.501, 0.492, 15.796], [6.802, 7.635, 11.158], [1.568, 0.567, 13.059], [4.373, 0.74, 15.105], [6.369, 3.381, 15.331], [0.666, 1.406, 17.61], [1.404, 3.623, 19.017]]}, "run_times": ["melt and quench of 2 cells with the learned potential PET-MAD, 64 runs (162 atoms): 1,965 to 5,062 s each on 4 vCPUs (AMD EPYC, Intel Xeon).", "r²SCAN relaxation, 128 runs (162 atoms): 95 to 1,274 s each on 16 vCPUs (AMD EPYC, Intel Xeon).", "HSE06 single point, 3 runs (162 atoms): 422 to 584 s each on 16 vCPUs (AMD EPYC)."]}